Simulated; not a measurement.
{"formula": "BaCaZnSn", "space_group": "F-43m", "property": "elastic stiffness", "method": {"name": "r²SCAN, from the stresses under strains of about 1% with the atoms relaxed, at 0 K", "program": "dft", "known_error": "In our tests of r²SCAN on semiconductors and insulators without moments, the bulk modulus was typically 6% from the measured one (167 crystals), and the shear modulus 4%, mostly too high (57). The strained cells have tetrahedra with Blöchl's correction."}, "notes": ["The constants are the independent ones, in Voigt's notation.", "The first three moduli are a polycrystal's, as Hill's means of Reuss's and Voigt's bounds, and they give the sound speeds and the Debye temperature. The hydrostatic bulk modulus is a single crystal's, in the limit of zero pressure. The minimum conductivity is Cahill's estimate of what vibrations alone would carry in the same solid fully disordered, at high temperature, and isn't the crystal's.", "An elastically stable crystal can still have unstable vibrations.", "The values leave out spin–orbit coupling."], "caution": "The crystal's structure or ground state is in some doubt; see the notes after the results.", "structure": {"cell": {"a": 7.991}, "sites": [["Ba", "4a", 0, 0, 0], ["Ca", "4b", 0.5, 0.5, 0.5], ["Zn", "4c", 0.25, 0.25, 0.25], ["Sn", "4d", 0.75, 0.75, 0.75]], "relaxed_in": "r²SCAN", "starting_structure": "a calculated one from the Alexandria database"}, "values": {"bulk_modulus_GPa": 31.5, "shear_modulus_GPa": 20.9, "young_modulus_GPa": 51.4, "poisson_ratio": 0.23, "elastically_stable": true, "elastic_constants_GPa": {"C11": 58.6, "C12": 17.9, "C44": 21.3}, "density_g_per_cm3": 4.71, "hydrostatic_bulk_modulus_GPa": 31.5, "bulk_modulus_bounds_GPa": [31.5, 31.5], "shear_modulus_bounds_GPa": [20.9, 20.9], "universal_anisotropy_index": 0.01, "bulk_over_shear_modulus": 1.51, "young_moduli_along_x_y_z_GPa": [50.2, 50.2, 50.2], "linear_compressibilities_along_x_y_z_per_TPa": [10.6, 10.6, 10.6], "longitudinal_sound_speed_km_per_s": 3.55, "transverse_sound_speed_km_per_s": 2.11, "mean_sound_speed_km_per_s": 2.33, "debye_temperature_K": 219, "minimum_lattice_thermal_conductivity_W_per_m_K": 0.43}, "ground_state": {"method": "r²SCAN", "program": "dft", "energy_above_hull_meV_per_atom": 158, "magnetic_order": "none"}, "notes_on_the_results": {"notes": ["The remaining notes are on the crystal's structure and ground state.", "In r²SCAN, a gap as narrow as this crystal's is often half the real one, or less."]}, "run_times": {"this_property": ["r²SCAN relaxation in a fixed cell for the elastic constants, 2 runs (4 atoms, 13×13×13 k-mesh): 22 s (3 steps) and 28 s (4 steps) on 16 vCPUs (Intel Xeon)."]}}